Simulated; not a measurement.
{"formula": "Ca2Ni4RuGe3", "space_group": "P-4m2", "property": "plasma frequency and Fermi velocity", "method": {"name": "r²SCAN", "program": "The DFT code and BoltzTraP2 26.3.1", "known_error": "In our tests on 28 metals, its plasma frequencies missed the measured ones by 13% in the median and were mostly too high, most of all in the magnets Fe and FeSn, at 1.7 and 2.6 times the measured."}, "notes": ["BoltzTraP2 interpolated the bands from 1143 irreducible k-points. The sums over the Fermi surface are at 300 K, without spin–orbit coupling. The plasma frequency is Drude's, unscreened. All electrons are taken to have one mean free path λ, which isn't calculated. Correlations that make electrons heavier are left out.", "These are the figures of the magnetic order that is given, and can change much with that order.", "The remaining notes are on the crystal's structure and ground state.", "r²SCAN can give a metal moments that are too large, or that the real one lacks, and can choose the wrong order."], "caution": "The crystal's structure or ground state is in some doubt; see the notes after the results.", "structure": {"cell": {"a": 4.011, "c": 9.92}, "sites": [["Ca", "2g", 0, 0.5, 0.2481], ["Ni", "1a", 0, 0, 0], ["Ni", "1b", 0.5, 0.5, 0], ["Ni", "2g", 0, 0.5, 0.6335], ["Ru", "1c", 0.5, 0.5, 0.5], ["Ge", "1d", 0, 0, 0.5], ["Ge", "2g", 0, 0.5, 0.8727]], "relaxed_in": "r²SCAN", "starting_structure": "a calculated one from the Alexandria database"}, "values": {"plasma_frequency_eV": 3.39, "rms_fermi_velocity_1e5_m_per_s": 3.53, "resistivity_times_mean_free_path_1e-16_ohm_m2": 15.9, "lowest_plasma_frequency_eV": 1.4, "highest_plasma_frequency_eV": 4.03, "resistivity_times_mean_free_path_along_best_axis_1e-16_ohm_m2": 11.4, "resistivity_times_mean_free_path_along_worst_axis_1e-16_ohm_m2": 77.7}, "ground_state": {"method": "r²SCAN", "program": "dft", "energy_above_hull_meV_per_atom": 74, "magnetic_order": "antiferromagnetic"}, "notes_on_the_results": {"notes": ["The plasma frequency is 4.03 eV in the ab plane and 1.40 along c, with a root mean square of 3.39. On their own k-mesh, these sums have 0.56 states per eV and atom at the Fermi level.", "The resistivity times λ is 11.4 × 10⁻¹⁶ Ω m² in the ab plane and 77.7 along c, with a harmonic mean of 15.9.", "The remaining notes are on the crystal's structure and ground state.", "The ground state leaves out spin–orbit coupling, which is strong on Ru, and can change or remove the moments, and with them the order and any gap."]}, "run_times": {"this_property": ["r²SCAN single point with band energies, 17 runs (20 atoms, 288 k-points, spin-polarised): from 61 s (bands at 40 k-points) to 6.9 min (bands at 286 k-points) on 16 vCPUs, summing to 45 min.", "BoltzTraP2, band interpolation and Boltzmann transport, 5 runs (20 atoms, 30 bands): from 5 s (40 irreducible k-points) to 17 s (1,143 irreducible k-points) on 4 vCPUs (Intel Xeon), summing to 44 s.", "Together these used 12 vCPU-hours."]}}